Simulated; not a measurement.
{"film": "amorphous In–Ga–Zn oxide (In:Ga:Zn = 5:1:6)", "defect": "one added H", "method": "Plane-wave PAW DFT in VASP 6.6.1, with the potentials In_d, Ga_d_GW, Zn, O and H, at 450 eV, in a periodic amorphous cell of about 72 metal atoms, made self-consistent at the one k-point (¼, ¼, ¼). Each run begins with a rough one in PBEsol, which in a charged cell gives a BRMIX warning, as it starts from neutral atoms. Every run is a single point at a structure that r²SCAN relaxed in our DFT code, in a cell that a learned potential had quenched. A defect's structure is a minimum from a search about one site. It needn't be the lowest there, nor its charge the stable one. The cell has one defect for about 100 O, and a uniform background cancels any charge. Its O are matched to the perfect film's by the least movement, which also names any vacant site, and a distance from the defect is from the nearest of that site and its H. r²SCAN and LAK are meta-GGAs, and HSE06 is a screened hybrid. A hyperfine coupling, as ESR or ENDOR sees it, is between the cell's one unpaired electron and a nucleus, with the atoms at rest, scalar relativity and no spin–orbit coupling. It has an isotropic (Fermi contact) part and a dipolar one, and its principal values include both. The core's polarisation is included for O, and left out for the metals. The nuclear g-factors are 5.586 for ¹H, −0.758 for ¹⁷O, 1.231 for ¹¹⁵In, 1.344 for ⁶⁹Ga and 0.350 for ⁶⁷Zn, from PySCF's table. An atom's spin is that within its own sphere, so the atoms' spins add up to less than one, and H's small sphere holds only about 37% of a neutral H atom's. The spread is the share of the atoms over which the spin lies, by the participation ratio of their spins' sizes. The pattern's standard deviation is that in field of all the ESR lines together, resolved splittings included, from the couplings of all the cell's In, Ga and H, taken as those isotopes, over all directions, at a g of 2 and in a much greater field. It isn't one line's width, and where one nucleus gives most of it, ESR may see separate lines. In, Ga and Zn count as bonded to O within 2.65, 2.35 and 2.5 Å, and to H within 2.45, 2.2 and 2.25, and H to O within 1.3.", "film's_making": "The film is modelled by 7 cubic, periodic and stoichiometric cells of 162 atoms, with no surface and no hydrogen of their own. A learned potential cooled each from a melt, at 10 K/ps from 1,900 to 700 K, at no pressure. 1 more of this film's cells was dropped for beginning to crystallise. r²SCAN relaxed the cells to zero pressure, though a cube keeps a shear stress of about 1 GPa, and aged them: it put a vacancy (neutral, and +2) or a proton at each O, or a hydride beside each metal atom, relaxed, undid that and relaxed again, and kept any form that was over 0.04 eV lower with no O–O or metal–metal bond. A wider search can still find lower ones. A sputtered or ALD film isn't made so, and its structure may differ.", "known_errors": "Such a form is almost never the stable one, and many sites have none. Of about 2,100, 99% lay over the mean of the two neighbouring charges in HSE06, and a neutral H atom by 1.7 to 3.2 eV. In eight small radicals in r²SCAN, each element's largest principal values were on average within 3% of those of PySCF with all electrons. In another, whose spin lies in a p orbital of O, r²SCAN's isotropic part there was 50% too large, and HSE06's 4%. At a Zn with spin in its d shell, the core's term that is left out can exceed the isotropic coupling. In six defects' cells in r²SCAN, four k-points moved the largest isotropic coupling by at most 3%, though in three the gap closed, so a larger cell, which wasn't tried, might not hold the electron so. LAK's and HSE06's values are at r²SCAN's structure, and would differ at their own. No second code has repeated a film.", "lab_check": "Against the largest principal values at ten nuclei, of interstitial Zn in ZnSe, H in CaF₂, muonium in MgO and the radicals ZnH, GaO and InO, HSE06's median miss was 5%, with eight within 30%, which passes our bars of 15% and three quarters. r²SCAN's was 5%, and LAK's 6%. But the only Ga and In among them, in GaO and InO, were 46 and 68% too small in HSE06, 30 and 44% in r²SCAN, and 10 and 12% in LAK. We found no measured coupling of a vacancy, or in a film.", "series": "Hyperfine couplings: added H atoms in amorphous In–Ga–Zn oxide (In:Ga:Zn = 5:1:6)", "cell": {"name": "cell 2, site 109", "atoms_with_no_defect": "In30 Ga6 Zn36 O90", "side_Å": 12.76, "film's_density_g/cm³": 6.14}, "charge": "0", "hydrogen_is": "H on metal", "about_this_form": ["This form is a minimum in r²SCAN, but not in HSE06. Relaxing it in HSE06 in our DFT code led to another structure, with a move of 2.3 Å and a formation energy about 2.4 eV lower, whose highest electron lies in the conduction band. All values here, HSE06's included, are at r²SCAN's structure."], "electrons": "one fewer than O²⁻, OH⁻, H⁻ and H₂ need, as with a neutral H atom or a hole on O", "spin's_spread": {"r²SCAN": 0.064, "LAK": 0.064, "HSE06": 0.049}, "atom_with_the_most_spin_in_its_sphere": {"r²SCAN": "H 162", "LAK": "H 162", "HSE06": "H 162"}, "nuclei,_which_are_any_H_and_the_atoms_with_the_most_spin_or_contact_density": [{"nucleus": "¹H of atom 162", "neighbours_(and_how_many_O_each_metal_has)": "Zn at 1.67 Å (3 O), Zn at 1.73 Å (4 O); nearest O at 2.38 and 2.52 Å", "spin_in_s,_p_and_d": {"r²SCAN": "0.138 0.001 0.000", "LAK": "0.136 0.000 0.000", "HSE06": "0.176 0.000 0.000"}, "isotropic_coupling_MHz": {"HSE06": 671}, "principal_values_MHz": {"HSE06": [668, 669, 674]}}, {"nucleus": "¹⁷O of atom 111", "neighbours_(and_how_many_O_each_metal_has)": "Zn at 1.97 Å (3 O), In at 2.12 Å (5 O), Zn at 2.14 Å (5 O), Zn at 2.14 Å (4 O)", "from_the_defect_Å": 2.59, "in_the_perfect_film": "Zn at 1.98 Å (4 O), Zn at 2.02 Å (4 O), Zn at 2.07 Å (5 O), In at 2.17 Å (5 O)", "moved_from_there_Å": 0.64, "spin_in_s,_p_and_d": {"r²SCAN": "0.004 0.128 0.000", "LAK": "0.005 0.129 0.000", "HSE06": "0.005 0.148 0.000"}, "isotropic_coupling_MHz": {"HSE06": -33.4}, "principal_values_MHz": {"HSE06": [-5.2, -5.8, -89.3]}}, {"nucleus": "¹⁷O of atom 128", "neighbours_(and_how_many_O_each_metal_has)": "Zn at 1.97 Å (4 O), In at 2.08 Å (6 O), In at 2.08 Å (5 O)", "from_the_defect_Å": 2.38, "moved_from_there_Å": 0.41, "spin_in_s,_p_and_d": {"r²SCAN": "0.005 0.108 0.000", "LAK": "0.005 0.113 0.000", "HSE06": "0.006 0.120 0.000"}, "isotropic_coupling_MHz": {"HSE06": -39.7}, "principal_values_MHz": {"HSE06": [-17.0, -17.3, -84.7]}}, {"nucleus": "⁶⁷Zn of atom 68", "neighbours": "O at 1.94, 1.97 and 2.07 Å; H at 1.67 Å; nearest metal Zn at 2.65 Å", "from_the_defect_Å": 1.67, "in_the_perfect_film": "O at 1.97, 1.97, 1.98 and 2.05 Å; nearest metal Zn at 2.85 Å", "moved_from_there_Å": 0.61, "spin_in_s,_p_and_d": {"r²SCAN": "0.002 0.020 0.054", "LAK": "0.002 0.019 0.056", "HSE06": "0.002 0.024 0.052"}, "isotropic_coupling_MHz": {"HSE06": 1.5}, "principal_values_MHz": {"HSE06": [-1.8, -13.6, 20.0]}}, {"nucleus": "⁶⁷Zn of atom 57", "neighbours": "O at 1.96, 1.97, 1.97 and 2.14 Å; H at 1.73 Å; nearest metal Zn at 2.65 Å", "from_the_defect_Å": 1.73, "in_the_perfect_film": "O at 1.91, 1.99, 2.02 and 2.02 Å; nearest metal Zn at 2.84 Å", "moved_from_there_Å": 0.36, "spin_in_s,_p_and_d": {"r²SCAN": "-0.010 -0.006 0.090", "LAK": "-0.010 -0.008 0.096", "HSE06": "-0.012 -0.007 0.084"}, "isotropic_coupling_MHz": {"HSE06": -53.8}, "principal_values_MHz": {"HSE06": [-35.8, -55.0, -70.7]}}, {"nucleus": "⁶⁷Zn of atom 64", "from_the_defect_Å": 4.08, "in_the_perfect_film": "O at 1.98, 2.01, 2.07, 2.14 and 2.43 Å; nearest metal Zn at 2.84 Å", "moved_from_there_Å": 1.11, "spin_in_s,_p_and_d": {"r²SCAN": "-0.003 -0.001 0.018", "LAK": "-0.003 -0.001 0.018", "HSE06": "-0.003 0.000 0.007"}, "isotropic_coupling_MHz": {"HSE06": -12.4}, "principal_values_MHz": {"HSE06": [-11.3, -11.7, -14.1]}}, {"nucleus": "¹¹⁵In of atom 17", "neighbours": "O at 2.04, 2.08, 2.12, 2.20 and 2.24 Å; nearest metal In at 3.02 Å", "from_the_defect_Å": 3.03, "moved_from_there_Å": 0.36, "spin_in_s,_p_and_d": {"r²SCAN": "-0.001 -0.001 0.000", "LAK": "-0.002 -0.002 0.000", "HSE06": "-0.002 -0.001 0.000"}, "isotropic_coupling_MHz": {"HSE06": -39.5}, "principal_values_MHz": {"HSE06": [-39.2, -39.3, -40.1]}}, {"nucleus": "⁶⁹Ga of atom 31", "neighbours": "O at 1.78, 1.84, 1.84 and 1.90 Å; nearest metal Zn at 2.82 Å", "from_the_defect_Å": 3.33, "in_the_perfect_film": "O at 1.79, 1.84, 1.85 and 1.90 Å; nearest metal Zn at 2.79 Å", "moved_from_there_Å": 0.11, "spin_in_s,_p_and_d": {"r²SCAN": "-0.001 -0.002 0.002", "LAK": "-0.001 -0.002 0.002", "HSE06": "-0.001 -0.002 0.002"}, "isotropic_coupling_MHz": {"HSE06": -15.7}, "principal_values_MHz": {"HSE06": [-15.2, -15.4, -16.3]}}], "ESR_pattern's_standard_deviation_mT": {"whole": {"r²SCAN": 10.9, "LAK": 11.2, "HSE06": 13.0}, "without_the_nucleus_that_adds_most": {"r²SCAN": 5.3, "LAK": 6.1, "HSE06": 5.0}}, "run_times": ["r²SCAN single point with spin, and hyperfine couplings, in VASP (163 atoms): 1,908 s on 16 vCPUs (AMD EPYC).", "LAK single point with spin, and hyperfine couplings, in VASP (163 atoms): 1,857 s on 16 vCPUs (AMD EPYC).", "HSE06 single point with spin, and hyperfine couplings, in VASP (163 atoms): 2,848 s on 32 vCPUs (AMD EPYC)."]}